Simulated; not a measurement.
{"formula": "C16H15FN2Pd", "space_group": "C2/c", "property": "band gap", "method": {"name": "HSE06, without phonons or spin–orbit coupling, but for the values that name the coupling", "program": "dft", "known_error": ""}, "notes": ["If this gap lies between the filled and the empty d levels of Pd, excitations within that shell can absorb light far below it.", "HSE06's band edges were sought on its k-mesh, at points where the ground state's bands lie at or near their edges, and where its own levels pointed to a narrower gap. So a place that symmetry doesn't fix is usually taken from those bands, and is only rough.", "Coordinates of k are in the reciprocal axes of the conventional cell."], "values": {"band_gap_eV": 3.81, "gap_type": "indirect, but nearly direct", "valence_top_at": "zone-boundary point k = (0.5, 0.5, 0)", "conduction_bottom_at": "zone-boundary point k = (1, 0, 0)", "least_direct_gap_eV": 3.83, "least_direct_gap_at": "near k = (0, 0.67, 0)", "band_gap_with_spin_orbit_eV": 3.78}, "structure": {"cell": {"a": 17.02, "b": 9.924, "c": 9.208, "beta": 117.32}, "sites": [["N", "8f", 0.1337, 0.0831, 0.3314], ["H", "4e", 0, 0.4896, 0.25], ["H", "8f", -0.0033, 0.3817, 0.5136], ["H", "8f", 0.004, 0.136, 0.5193], ["H", "8f", 0.1223, 0.2541, 0.1967], ["H", "8f", 0.1133, 0.3871, 0.4992], ["H", "8f", 0.1568, 0.085, 0.977], ["H", "8f", 0.1792, 0.4272, 0.9077], ["H", "8f", 0.2153, 0.2253, 0.7103], ["Pd", "4e", 0, 0.0816, 0.25], ["C", "4e", 0, 0.5992, 0.25], ["C", "4e", 0, 0.8836, 0.25], ["C", "8f", -0.0008, 0.3292, 0.6192], ["C", "8f", 0.0016, 0.1888, 0.6212], ["C", "8f", 0.1689, 0.182, 0.2798], ["C", "8f", 0.1882, 0.007, 0.9399], ["C", "8f", 0.1843, 0.3983, 0.5513], ["C", "8f", 0.2209, 0.4998, -0.0018], ["C", "8f", 0.2408, 0.3071, 0.6661], ["F", "4e", 0, 0.2895, 0.25]], "relaxed_in": "r²SCAN+rVV10", "starting_structure": "a measured one from the Crystallography Open Database"}, "ground_state": {"method": "r²SCAN+rVV10", "program": "dft", "energy_above_hull_meV_per_atom": 224, "band_gap_eV": 2.7, "magnetic_order": "none"}, "notes_on_the_results": {"notes": ["The gap with spin–orbit coupling is HSE06's, less the 0.03 eV that the coupling takes from the gap in r²SCAN on this structure.", "The remaining notes are on the crystal's structure and ground state.", "Its volume ends 6% smaller than in the measured structure from which it began. The calculation leaves out thermal and zero-point expansion."]}, "run_times": {"this_property": ["HSE06 single point with band energies (70 atoms, 16 k-points, bands at 4 k-points): 61 s on 32 vCPUs (Intel Xeon).", "r²SCAN single point, 2 runs (70 atoms): 10 s (16 k-points) and 13 s (60 k-points) on 16 vCPUs.", "r²SCAN single point with band energies, 2 runs (70 atoms, 16 k-points): 15 s (bands at 53 k-points) and 18 s (bands at 35 k-points) on 16 vCPUs.", "r²SCAN+SOC single point with band energies (70 atoms, 16 k-points, with a search for the band edges over many further k-points): 62 s on 16 vCPUs (Intel Xeon).", "Together these used 64 vCPU-minutes.", "Of these, the runs added for a study of the band edges with spin–orbit coupling (methods run: r²SCAN, r²SCAN+SOC) used 31 vCPU-minutes.", "A calculation may also rest on runs that weren't added for it."]}}